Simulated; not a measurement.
{"formula": "AcPtGeO6", "space_group": "P312", "property": "magnetic ground state among collinear orders", "method": {"name": "r²SCAN", "program": "dft", "known_error": "On oxides and halides that come out as metals without a U in our tests, it told rightly whether a magnet has a net moment or is an antiferromagnet in 25 of 44, and gave moments to 32 of 38 that have no magnetic order."}, "notes": ["The moments are spins alone, and a site's is that within a sphere whose radius is about 0.4 of its atom's shortest bond.", "The values with spin–orbit coupling rest on a further run, with no atom moved and the spins started along c. All the others leave it out.", "Without a U, r²SCAN can turn an insulating oxide or halide with moments into a metal.", "The magnetic orders were compared without spin–orbit coupling, which is strong on Pt, and can change which is lowest.", "r²SCAN can give a metal moments that are too large, or that the real one lacks, and can choose the wrong order."], "caution": "Some of these results are doubtful; see the notes after them.", "structure": {"cell": {"a": 5.137, "c": 5.398}, "sites": [["Pt", "1a", 0, 0, 0], ["Ac", "1d", "1/3", "2/3", 0.5], ["Ge", "1e", "2/3", "1/3", 0], ["O", "6l", 0.3445, 0.0488, 0.8008]], "relaxed_in": "r²SCAN", "starting_structure": "a calculated one from the Alexandria database"}, "values": {"magnetic_order": "ferromagnetic", "kind_of_order_is_decided_in_this_method": false, "net_moment_μB_per_formula_unit": 1.0, "magnetisation_T": 0.095, "site_moments_μB": {"Pt": 0.31, "O": [0.17, 0.05]}, "spin_polarisation_at_fermi_level_percent": -98, "whole_band_gap_of_the_insulating_spin_eV": 2.89, "with_spin_orbit": {"sizes_of_spin_moments_μB": {"Pt": 0.28, "O": {"from": 0.04, "to": 0.14}}, "net_spin_moment_μB_per_formula_unit": 0.88}, "without_it_on_the_same_k_points": {"sizes_of_spin_moments_μB": {"Pt": 0.31, "O": {"from": 0.04, "to": 0.17}}, "net_spin_moment_μB_per_formula_unit": 1.0}, "list_of_orders": [{"order": "parallel spins", "energy_meV_per_magnetic_atom": 0}, {"order": "spins opposed in none of the Pt–Pt pairs at 5.12 Å and all at 5.40 Å", "energy_meV_per_magnetic_atom": 1.9}, {"order": "spins opposed in half of the Pt–Pt pairs at 5.12 Å and none at 5.40 Å", "energy_meV_per_magnetic_atom": 2.6}, {"order": "spins opposed in all of the Pt–Pt pairs at 5.12 Å and all at 5.40 Å", "energy_meV_per_magnetic_atom": 5.3}]}, "ground_state": {"method": "r²SCAN", "program": "dft", "energy_above_hull_meV_per_atom": 59}, "notes_on_the_results": {"notes": ["By their coarse meshes of k-points, the list's energies can be several meV off.", "The polarisation is averaged over about 0.1 eV, and is negative since it favours the minority spin.", "The magnetic order is undecided, since the lowest states are too close to rank with confidence. One of them has opposed spins and no net moment, and the values are for another.", "This is the lowest state found from 13 collinear starts. The list's distances and energies, per Pt, are from rougher runs with fewer k-points, on one structure close to the final one. With the two compared states relaxed and with the full k-points, the best other state (spins opposed in half of the pairs at 5.12 Å and none at 5.40 Å) lies 1.0 meV per Pt higher. The list leaves out further states, from +9.3 up.", "Parallel spins gain 8.9 meV per Pt on leaving the crystal's symmetry, under which the electrons share a degenerate level's orbitals equally. That comes from filling some of those orbitals rather than others, together with the distortion, and mostly from the filling if the atoms hardly move.", "A distortion to a lower symmetry strains the crystal by up to 1.4% and shifts atoms by up to 0.04 Å, which is averaged out in the structure that is given. Before that averaging, Pt has 6 O (2 at 1.95, 2 at 1.99 and 2 at 2.00 Å).", "It is a half-metal, with its gap in the majority spin."]}}